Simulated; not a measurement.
{"formula": "SrNi2Rh", "space_group": "R3m", "property": "Bader charges", "method": {"name": "r²SCAN, with Bader's analysis of the density", "program": "our DFT code", "known_error": "In our tests on over 100 crystals, our DFT code's and VASP's mean charges of an element differed by 0.01 e in the median, and by about 0.3 e at most, in perchlorates, where our DFT code's match a calculation with all the electrons."}, "notes": ["A Bader charge is not an oxidation state: in a salt it's usually smaller, and in an alloy it also counts how the atoms share the space.", "Our own script averages the atoms' charges, and gives any maximum of the density on a bond between two like atoms of a non-metal or metalloid to those atoms.", "Electrons between the atoms, as in an electride, count as an atom's unless the density has a maximum there.", "The remaining notes are on the crystal's structure and ground state.", "r²SCAN can give a metal moments that are too large, or that the real one lacks, and can choose the wrong order."], "caution": "The crystal's structure or ground state is in some doubt; see the notes after the results.", "values": {"mean_charges_e": {"Sr": 1.37, "Ni": -0.28, "Rh": -0.82}, "mean_basin_volumes_Å3": {"Sr": 20.6, "Ni": 17.6, "Rh": 23.2}}, "structure": {"cell": {"a": 4.174, "c": 15.69}, "sites": [["Sr", "3a", 0, 0, 0], ["Ni", "3a", 0, 0, 0.1817], ["Ni", "3a", 0, 0, 0.501], ["Rh", "3a", 0, 0, 0.8156]], "relaxed_in": "r²SCAN", "starting_structure": "a calculated one from the Alexandria database"}, "ground_state": {"method": "r²SCAN", "program": "our DFT code", "energy_above_hull_meV_per_atom": 64, "magnetic_order": "ferromagnetic", "kind_of_order_is_decided_in_this_method": false}, "notes_on_the_results": {"notes": ["The remaining notes are on the crystal's structure and ground state.", "Another structure of this formula, one from Alexandria in space group R-3m, lies 16 meV per atom below the crystal.", "The magnetic order is undecided, since the lowest states are too close to rank with confidence."]}, "run_times": {"this_property": ["Our DFT code, r²SCAN single point with Bader charges (4 atoms, 3,456 k-points, spin-polarised): 1.7 min on 16 vCPUs (Intel Xeon)."]}}